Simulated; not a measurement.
{"material": "amorphous SiO₂/largely crystalline HfO₂ with an oxide layer of 50% V and 50% Y", "family": "dipole layers between amorphous silica and largely crystalline hafnia", "design": {"dopant": "V", "codopant": "Y", "share": 50}, "added_cations_1e14_per_cm2": {"V": 3.63, "Y": 3.63}, "method": "Learned potentials made this structure. NEP89 quenched the two films, and PET-MAD relaxed them, and then, with every mass set to 25 u, melted the middle of the stack at 5000 K, held it at 3200 K for 4.5 ps, cooled it to 1400 K in 9 ps and then to 100 K, and relaxed it. r²SCAN at 500 eV (PAW, Γ point, dipole correction) then relaxed it for up to 12 steps, towards 0.12 eV/Å. Atoms tagged 0 stayed where the potentials put them, and those tagged 2 moved as one body. The undoped stacks' and crystalline oxides' values were calculated beforehand in the DFT code, with the same PAW files. A threshold shift is the vacuum step of a blank, which is the same stack with a layer of HfO₂, less this stack's.", "check_against_measurements": "This method missed its check: for six elements, differences between mean shifts were 0.32 V off, where 0.25 was allowed and predicting no change gives 0.44. That supports a large change's direction, and not its size. The other quantities are unchecked. No measured shift was compared for V. Measured with Y alone, in other stacks: −0.14 V for 0.1 nm of its oxide, and −0.22 V for 0.7 nm (Zheng et al., IEEE Transactions on Electron Devices, 2022).", "limits": "There is no silicon channel, gate metal or fixed charge, and the layer was put at the interface by hand. The potentials have no explicit long-range electrostatics. PET-MAD's energies favour large dipoles more than r²SCAN's do, so it probably exaggerates differences between layers. The slab's free faces can set its gap. The melt's height is fixed by an assumed volume for each oxide, which the added thickness mostly repeats.", "note": "This is one small glass. Its step scatters from glass to glass by 0.6 to 1.2 V, depending on the layer, so only the mean of many is a prediction. A state's shares are as the DFT code divides it among the atoms, and another division would give other shares.", "zero_of_the_shifts": "The blank only adds HfO₂ to HfO₂, which should shift nothing, yet its vacuum step lies 0.26 ± 0.05 V from that of the stack with no layer, for an unknown cause. So the zero of these shifts is unsure by about that much, and those from the blank were mostly more negative than the measured ones. This layer's mean shift is negative from the blank and positive from the stack with no layer, so the calculation doesn't show which way it moves a threshold.", "threshold_shift_of_all_cells_V": {"mean": -0.261, "standard_error": 0.068, "cells": 127, "mean_from_the_stack_with_no_layer": 0.007}, "r2SCAN": {"vacuum_step_hafnia_less_silica_eV": -1.718, "slab_gap_eV": 1.111, "highest_filled_state_shares": {"O": 0.94, "Si": 0.06, "Hf": 0.0, "Y": 0.0, "V": 0.0}, "lowest_empty_state_shares": {"O": 0.23, "Si": 0.0, "Hf": 0.04, "Y": 0.0, "V": 0.74}, "threshold_shift_V": 0.092, "largest_force_left_eV_per_angstrom": 0.087, "dopants": {"V": {"effective_coordination_number": 3.83, "oxygen_bond_angstrom": 1.721, "share_of_its_oxygens_on_Si": 0.12, "share_of_its_oxygens_on_Hf": 0.69}, "Y": {"effective_coordination_number": 5.28, "oxygen_bond_angstrom": 2.265, "share_of_its_oxygens_on_Si": 0.67, "share_of_its_oxygens_on_Hf": 0.39}}, "Si_O_Si_bridges": 40, "oxygens_on_one_Si": 15, "O_O_bonds": 0}, "structure_from_the_learned_potentials": {"cell_angstrom": [10.5, 10.5, 30.0], "elements": "O O O Si O Si Si Si O O O O O O Si O Si Si O O O O O O Si O Si O O Si Si Si O Si O O O Si Si O O O O O O O O Si O O O Si O Si O O O O O O Si O Si O Si O Si O Si O Si O O O O O O O Hf O O O O O O Hf Hf Hf O Hf O Hf O O Hf O O O O O O O O O O Hf O O Hf O O O O Hf O Hf Hf O O O O Hf O Hf O O Hf O O O Hf Hf O O Hf Hf Hf Hf O Hf Hf O O Hf O Y O O O O V V Y Y O O O V O O O V O Y O O O O", "tags": "101000111111111001111000110001010101111100111011101011100000001001110000112112112122122211111222121211211222112211112222212112211111212222212221111111111111111111111111", "positions_angstrom": [[5.111, 7.045, 11.733], [4.009, 0.845, 5.968], [2.716, 2.168, 12.557], [4.506, 9.771, 6.082], [3.148, 3.468, 6.435], [2.521, 4.906, 7.031], [3.134, 4.651, 9.933], [8.331, 3.071, 9.245], [3.334, 0.899, 14.79], [10.319, 6.324, 11.168], [9.355, 3.955, 17.389], [8.311, 8.878, 15.341], [2.519, 5.856, 10.789], [8.825, 7.629, 13.008], [6.336, 1.556, 16.42], [4.399, 2.02, 8.328], [7.486, 9.611, 6.274], [5.297, 2.832, 9.443], [6.889, 5.081, 15.714], [0.593, 1.464, 11.21], [7.082, 0.338, 11.867], [7.993, 0.663, 6.133], [10.472, 0.589, 6.517], [8.596, 8.468, 5.86], [5.614, 0.339, 11.246], [7.632, 6.568, 10.769], [9.773, 7.464, 6.416], [3.448, 8.718, 5.371], [9.188, 4.302, 8.545], [3.165, 0.749, 13.175], [3.411, 1.947, 7.03], [8.859, 6.456, 11.882], [0.634, 7.739, 5.526], [1.479, 2.702, 11.599], [2.069, 1.305, 7.688], [2.047, 10.076, 12.978], [1.734, 7.456, 12.59], [9.248, 8.879, 13.995], [1.343, 6.887, 11.134], [6.742, 3.256, 8.842], [2.666, 6.396, 6.323], [0.243, 10.16, 8.913], [9.23, 8.846, 10.373], [2.147, 3.405, 10.266], [4.669, 4.163, 10.171], [9.349, 5.873, 6.343], [5.652, 9.743, 10.049], [1.737, 8.655, 13.64], [1.295, 8.028, 9.992], [8.902, 1.745, 8.411], [7.782, 2.113, 16.026], [9.834, 4.478, 7.056], [5.354, 1.793, 10.65], [9.824, 4.081, 13.338], [8.511, 2.627, 10.749], [1.863, 9.152, 7.211], [10.144, 7.732, 7.992], [6.03, 9.548, 5.501], [9.42, 3.087, 6.251], [0.948, 4.583, 7.205], [9.185, 1.55, 6.811], [3.348, 5.159, 8.389], [6.083, 6.976, 10.567], [7.209, 9.273, 7.837], [2.166, 7.961, 6.097], [5.209, 2.826, 16.32], [10.41, 8.599, 9.345], [6.187, 3.358, 13.814], [1.078, 0.036, 7.573], [4.611, 9.432, 7.68], [5.838, 8.989, 8.635], [5.655, 7.423, 9.023], [5.874, 2.881, 18.994], [3.074, 8.31, 14.65], [1.747, 4.238, 24.576], [5.881, 0.993, 20.856], [3.115, 7.282, 19.985], [4.186, 0.729, 24.626], [10.187, 0.597, 18.926], [9.345, 2.588, 13.878], [1.782, 2.491, 22.62], [8.709, 4.991, 12.592], [1.746, 0.738, 24.573], [6.999, 7.732, 24.577], [0.782, 2.382, 18.925], [5.624, 4.232, 23.103], [0.376, 4.234, 23.101], [8.292, 5.981, 24.201], [0.56, 4.163, 20.984], [7.128, 2.574, 20.534], [8.231, 4.403, 20.387], [1.834, 5.814, 20.393], [9.36, 6.823, 16.807], [4.189, 4.231, 24.627], [5.624, 0.73, 23.104], [9.437, 0.734, 24.629], [5.956, 8.506, 17.227], [1.784, 9.482, 22.619], [10.232, 0.922, 16.981], [9.44, 4.233, 24.626], [0.499, 0.881, 20.955], [0.876, 9.384, 19.261], [9.755, 2.486, 22.811], [3.455, 0.396, 17.473], [0.998, 5.234, 18.617], [8.29, 9.48, 24.202], [9.76, 9.486, 22.813], [4.507, 2.48, 22.813], [7.965, 8.158, 17.154], [3.49, 2.617, 18.931], [7.034, 5.983, 22.618], [9.758, 5.983, 22.808], [3.127, 4.254, 20.673], [1.98, 2.336, 20.545], [5.808, 7.38, 20.846], [9.799, 2.552, 15.95], [8.289, 2.483, 24.204], [4.509, 9.48, 22.811], [7.035, 9.477, 22.62], [6.998, 4.235, 24.574], [1.748, 7.731, 24.57], [4.685, 0.829, 19.156], [1.785, 5.979, 22.614], [7.552, 6.369, 20.575], [4.614, 5.377, 18.657], [4.509, 5.98, 22.811], [0.373, 0.736, 23.103], [4.308, 9.336, 19.448], [3.082, 0.66, 20.585], [5.741, 4.258, 20.974], [2.432, 9.208, 20.513], [9.88, 3.883, 19.312], [9.44, 7.731, 24.623], [3.78, 7.336, 17.017], [0.376, 7.732, 23.098], [5.627, 7.73, 23.104], [3.04, 5.98, 24.199], [3.039, 2.482, 24.202], [4.189, 7.73, 24.627], [0.127, 5.399, 16.591], [3.04, 9.479, 24.201], [7.032, 2.481, 22.621], [6.996, 0.731, 24.574], [5.067, 7.526, 18.903], [8.626, 8.13, 21.003], [7.472, 1.391, 13.693], [6.162, 0.68, 17.748], [1.154, 3.33, 16.177], [7.037, 6.828, 18.695], [1.762, 6.216, 15.724], [9.826, 8.088, 19.85], [4.613, 4.024, 19.592], [2.927, 2.245, 16.54], [9.27, 0.489, 10.942], [9.519, 6.52, 19.412], [4.518, 0.156, 12.445], [0.336, 8.64, 14.441], [3.302, 6.732, 15.547], [0.774, 7.645, 20.973], [8.987, 9.234, 18.605], [9.129, 10.328, 13.293], [5.685, 4.221, 15.137], [4.241, 5.369, 14.993], [4.455, 9.703, 16.024], [10.018, 4.761, 14.808], [6.013, 0.536, 15.184], [0.679, 3.858, 12.473], [8.773, 1.975, 19.54]]}, "structure_after_r2SCAN": {"cell_angstrom": [10.5, 10.5, 30.0], "elements": "O O O Si O Si Si Si O O O O O O Si O Si Si O O O O O O Si O Si O O Si Si Si O Si O O O Si Si O O O O O O O O Si O O O Si O Si O O O O O O Si O Si O Si O Si O Si O Si O O O O O O O Hf O O O O O O Hf Hf Hf O Hf O Hf O O Hf O O O O O O O O O O Hf O O Hf O O O O Hf O Hf Hf O O O O Hf O Hf O O Hf O O O Hf Hf O O Hf Hf Hf Hf O Hf Hf O O Hf O Y O O O O V V Y Y O O O V O O O V O Y O O O O", "tags": "101000111111111001111000110001010101111100111011101011100000001001110000112112112122122211111222121211211222112211112222212112211111212222212221111111111111111111111111", "positions_angstrom": [[5.217, 7.054, 11.76], [4.009, 0.845, 5.968], [2.832, 2.2, 12.434], [4.506, 9.771, 6.082], [3.148, 3.468, 6.435], [2.521, 4.906, 7.031], [3.226, 4.654, 9.912], [8.337, 3.075, 9.246], [3.501, 0.939, 14.68], [10.452, 6.378, 11.048], [9.731, 3.979, 17.18], [8.52, 9.03, 15.189], [2.646, 5.848, 10.798], [8.998, 7.699, 12.935], [6.645, 1.659, 16.138], [4.399, 2.02, 8.328], [7.486, 9.611, 6.274], [5.336, 2.824, 9.409], [7.226, 5.146, 15.575], [0.675, 1.513, 11.095], [7.215, 0.282, 11.746], [7.993, 0.663, 6.133], [10.472, 0.589, 6.517], [8.596, 8.468, 5.86], [5.723, 0.337, 11.201], [7.713, 6.646, 10.715], [9.773, 7.464, 6.416], [3.448, 8.718, 5.371], [9.188, 4.302, 8.545], [3.294, 0.801, 13.075], [3.411, 1.947, 7.03], [8.996, 6.57, 11.766], [0.634, 7.739, 5.526], [1.597, 2.722, 11.471], [2.069, 1.305, 7.688], [2.167, 10.15, 12.837], [1.848, 7.523, 12.493], [9.442, 8.997, 13.844], [1.484, 6.916, 11.05], [6.771, 3.24, 8.785], [2.666, 6.396, 6.323], [0.243, 10.16, 8.913], [9.383, 8.781, 10.423], [2.262, 3.383, 10.134], [4.757, 4.172, 10.141], [9.349, 5.873, 6.343], [5.652, 9.731, 10.037], [1.903, 8.732, 13.523], [1.451, 8.034, 9.879], [8.902, 1.745, 8.411], [8.09, 2.219, 15.758], [9.834, 4.478, 7.056], [5.464, 1.801, 10.626], [10.032, 4.186, 13.145], [8.504, 2.629, 10.76], [1.863, 9.152, 7.211], [10.144, 7.732, 7.992], [6.03, 9.548, 5.501], [9.42, 3.087, 6.251], [0.948, 4.583, 7.205], [9.185, 1.55, 6.811], [3.348, 5.159, 8.389], [6.147, 7.004, 10.558], [7.209, 9.273, 7.837], [2.166, 7.961, 6.097], [5.496, 2.909, 16.095], [10.506, 8.565, 9.328], [6.478, 3.527, 13.603], [1.078, 0.036, 7.573], [4.611, 9.432, 7.68], [5.838, 8.989, 8.635], [5.655, 7.423, 9.023], [6.388, 2.92, 18.704], [3.274, 8.412, 14.478], [2.252, 4.225, 24.301], [6.383, 0.996, 20.579], [3.565, 7.269, 19.721], [4.691, 0.716, 24.351], [10.653, 0.567, 18.637], [9.625, 2.672, 13.657], [2.287, 2.478, 22.345], [8.874, 5.085, 12.467], [2.251, 0.725, 24.298], [7.504, 7.719, 24.302], [1.324, 2.336, 18.616], [6.129, 4.219, 22.828], [0.88, 4.222, 22.826], [8.797, 5.968, 23.926], [1.057, 4.125, 20.715], [7.614, 2.58, 20.254], [8.746, 4.393, 20.118], [2.3, 5.798, 20.12], [9.724, 6.93, 16.526], [4.694, 4.218, 24.352], [6.128, 0.717, 22.829], [9.942, 0.721, 24.354], [6.299, 8.55, 17.025], [2.289, 9.47, 22.344], [10.597, 0.955, 16.716], [9.944, 4.22, 24.352], [0.991, 0.868, 20.678], [1.33, 9.36, 18.973], [10.26, 2.473, 22.536], [3.855, 0.373, 17.289], [1.413, 5.221, 18.367], [8.795, 9.468, 23.927], [10.265, 9.473, 22.538], [5.012, 2.468, 22.538], [8.319, 8.219, 16.962], [3.998, 2.592, 18.716], [7.539, 5.97, 22.343], [10.263, 5.97, 22.532], [3.621, 4.262, 20.39], [2.483, 2.32, 20.283], [6.276, 7.36, 20.587], [10.12, 2.589, 15.691], [8.794, 2.47, 23.929], [5.014, 9.467, 22.536], [7.54, 9.464, 22.345], [7.503, 4.222, 24.299], [2.253, 7.718, 24.295], [5.156, 0.779, 18.911], [2.29, 5.966, 22.34], [8.01, 6.348, 20.284], [5.063, 5.364, 18.358], [5.014, 5.968, 22.536], [0.878, 0.723, 22.828], [4.77, 9.32, 19.259], [3.563, 0.644, 20.356], [6.236, 4.273, 20.701], [2.884, 9.206, 20.24], [10.374, 3.812, 19.048], [9.945, 7.718, 24.348], [4.109, 7.411, 16.791], [0.881, 7.719, 22.824], [6.132, 7.717, 22.829], [3.545, 5.967, 23.924], [3.544, 2.469, 23.927], [4.694, 7.717, 24.352], [0.436, 5.459, 16.368], [3.545, 9.466, 23.926], [7.537, 2.468, 22.346], [7.501, 0.718, 24.299], [5.486, 7.515, 18.649], [9.09, 8.06, 20.796], [7.713, 1.605, 13.366], [6.547, 0.719, 17.436], [1.465, 3.356, 15.907], [7.456, 6.821, 18.425], [2.114, 6.193, 15.52], [10.27, 8.107, 19.608], [5.112, 4.024, 19.312], [3.185, 2.263, 16.439], [9.394, 0.478, 10.786], [9.957, 6.586, 19.069], [4.653, 0.172, 12.414], [0.516, 8.751, 14.34], [3.609, 6.823, 15.323], [1.232, 7.628, 20.698], [9.389, 9.279, 18.423], [9.341, 10.422, 13.102], [6.0, 4.345, 14.96], [4.621, 5.541, 14.752], [4.82, 9.771, 15.746], [10.289, 4.831, 14.614], [6.279, 0.69, 14.877], [0.867, 3.964, 12.268], [9.269, 1.945, 19.302]]}, "run_times": ["melt and quench of 2 cells with the learned potential PET-MAD, 64 runs (168 atoms): 2,280 to 5,525 s each on 4 vCPUs (AMD EPYC, Intel Xeon).", "r²SCAN relaxation, 128 runs (168 atoms): 89 to 735 s each on 16 vCPUs (AMD EPYC, Intel Xeon).", "HSE06 single point, 4 runs (168 atoms): 454 to 712 s each on 16 vCPUs (AMD EPYC)."]}